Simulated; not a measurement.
{"formula": "C18H10F8N2O2", "space_group": "C2/c", "property": "electric field gradients and quadrupole couplings", "method": {"name": "r²SCAN+rVV10", "program": "dft", "known_error": "In our tests on 74 crystals, 83 quadrupole couplings of various elements lay typically 10% from the measured ones, and within 25% four times in five, though small ones can be far off."}, "notes": ["The gradients are for atoms at rest. Vzz is the tensor's principal value of largest size. A coupling is the size of eQVzz/h, for the isotope's tabulated quadrupole moment Q (Stone, IAEA, INDC(NDS)-0833, 2021). A site's number counts its element's sites in the structure's order.", "Our tests had no ²H, and no ¹⁴N in a molecule. Where water or a CH₃, NH₃ or NH₄ group turns, a measured coupling is an average, and can be far smaller.", "The remaining notes are on the crystal's structure and ground state.", "In a crystal of molecules, the gap in r²SCAN+rVV10 was typically 35 to 45% narrower than by G₀W₀ in our tests."], "structure": {"cell": {"a": 29.765, "b": 8.431, "c": 6.553, "beta": 96.72}, "sites": [["C", "8f", 0.0443, 0.2448, 0.0597], ["C", "8f", 0.0663, 0.3776, 0.9953], ["C", "8f", 0.0688, 0.1322, 0.1801], ["C", "8f", 0.1122, 0.3991, 0.0477], ["C", "8f", 0.1147, 0.1545, 0.2354], ["C", "8f", 0.1369, 0.2858, 0.1693], ["C", "8f", 0.1856, 0.3127, 0.2478], ["C", "8f", 0.2057, 0.2758, 0.8918], ["C", "8f", 0.2371, 0.1477, 0.827], ["H", "8f", 0.1288, 0.5042, -0.0027], ["H", "8f", 0.1708, 0.2371, 0.8574], ["H", "8f", 0.2102, 0.3838, 0.8047], ["H", "8f", 0.2303, 0.0339, 0.898], ["H", "8f", 0.2321, 0.1368, 0.6607], ["O", "8f", 0.1956, 0.3399, 0.4326], ["N", "8f", 0.2159, 0.3099, 0.1104], ["F", "8f", 0.0002, 0.2245, 0.0072], ["F", "8f", 0.0416, 0.4857, 0.8832], ["F", "8f", 0.0484, 0.0027, 0.2393], ["F", "8f", 0.1375, 0.0424, 0.3505]], "relaxed_in": "r²SCAN+rVV10", "starting_structure": "a measured one from the Crystallography Open Database"}, "values": {"sites": {"C1": {"Vzz_1e21_V_per_m2": 4.04, "asymmetry": 0.57}, "C2": {"Vzz_1e21_V_per_m2": 3.93, "asymmetry": 0.79}, "C3": {"Vzz_1e21_V_per_m2": 4.06, "asymmetry": 0.57}, "C4": {"Vzz_1e21_V_per_m2": 1.82, "asymmetry": 0.35}, "C5": {"Vzz_1e21_V_per_m2": 4.25, "asymmetry": 0.6}, "C6": {"Vzz_1e21_V_per_m2": 1.35, "asymmetry": 0.47}, "C7": {"Vzz_1e21_V_per_m2": 2.83, "asymmetry": 0.42}, "C8": {"Vzz_1e21_V_per_m2": 3.17, "asymmetry": 0.38}, "C9": {"Vzz_1e21_V_per_m2": 3.06, "asymmetry": 0.52}, "H1": {"Vzz_1e21_V_per_m2": 2.75, "asymmetry": 0.07, "isotope": "2H", "quadrupole_coupling_size_MHz": 0.19, "highest_NQR_line_MHz": 0.146}, "H2": {"Vzz_1e21_V_per_m2": 2.75, "asymmetry": 0.06, "isotope": "2H", "quadrupole_coupling_size_MHz": 0.19, "highest_NQR_line_MHz": 0.146}, "H3": {"Vzz_1e21_V_per_m2": 2.71, "asymmetry": 0.03, "isotope": "2H", "quadrupole_coupling_size_MHz": 0.187, "highest_NQR_line_MHz": 0.142}, "H4": {"Vzz_1e21_V_per_m2": 2.66, "asymmetry": 0.05, "isotope": "2H", "quadrupole_coupling_size_MHz": 0.184, "highest_NQR_line_MHz": 0.14}, "H5": {"Vzz_1e21_V_per_m2": 2.73, "asymmetry": 0.04, "isotope": "2H", "quadrupole_coupling_size_MHz": 0.189, "highest_NQR_line_MHz": 0.143}, "O": {"Vzz_1e21_V_per_m2": -14.1, "asymmetry": 0.34, "isotope": "17O", "quadrupole_coupling_size_MHz": 8.75, "highest_NQR_line_MHz": 2.57}, "N": {"Vzz_1e21_V_per_m2": -8.09, "asymmetry": 0.03, "Vzz_axis": "at 89° to its shortest bond (to C)", "isotope": "14N", "quadrupole_coupling_size_MHz": 4.0, "highest_NQR_line_MHz": 3.03}, "F1": {"Vzz_1e21_V_per_m2": 28.9, "asymmetry": 0.16}, "F2": {"Vzz_1e21_V_per_m2": 28.5, "asymmetry": 0.15}, "F3": {"Vzz_1e21_V_per_m2": 28.9, "asymmetry": 0.15}, "F4": {"Vzz_1e21_V_per_m2": 28.4, "asymmetry": 0.13}}}, "ground_state": {"method": "r²SCAN+rVV10", "program": "dft", "energy_above_hull_meV_per_atom": 332, "magnetic_order": "none"}, "notes_on_the_results": {"notes": ["Among the atoms of N, Vzz lies along 2 different directions.", "By Löwdin's projections, N's p orbital along the axis of Vzz holds 1.56 electrons, and the two across it 1.18 each on average. These counts move charge from anions to cations, so they compare only between sites with like neighbours, and to about 0.03 electron. In our tests such counts followed large changes of a gradient, but not always those of about 10%.", "The remaining notes are on the crystal's structure and ground state.", "Its volume ends 7% smaller than in the measured structure from which it began. The calculation leaves out thermal and zero-point expansion."]}, "run_times": {"this_property": ["r²SCAN+rVV10 single point with electric field gradients (80 atoms, 48 k-points): 38 s on 16 vCPUs (Intel Xeon).", "r²SCAN+rVV10 single point (80 atoms, 48 k-points): 56 s on 16 vCPUs (Intel Xeon).", "Together these used 25 vCPU-minutes."]}}